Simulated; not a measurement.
{"formula": "NbRhSi", "space_group": "Pnma", "property": "band gap", "method": {"name": "HSE06, without phonons or spin–orbit coupling", "program": "dft", "known_error": "In our tests HSE06 closed several narrow gaps, of up to 0.3 eV, and an optical one of 0.75 eV. A zero can also be false where the real crystal has a lower symmetry."}, "values": {"band_gap_eV": 0.0}, "structure": {"cell": {"a": 6.413, "b": 3.747, "c": 7.306}, "sites": [["Nb", "4c", 0.025, 0.25, 0.1736], ["Rh", "4c", 0.1445, 0.25, 0.563], ["Si", "4c", 0.2693, 0.25, 0.876]], "relaxed_in": "r²SCAN", "starting_structure": "a measured one from the Crystallography Open Database"}, "ground_state": {"method": "r²SCAN", "program": "dft", "energy_above_hull_meV_per_atom": 0, "band_gap_eV": 0.0, "magnetic_order": "none"}, "notes_on_the_results": {"notes": ["The valence and conduction bands overlap, by at least 0.61 eV."]}, "run_times": {"this_property": ["HSE06 single point with band energies (12 atoms, 108 k-points, bands at 10 k-points): 2.0 min on 16 vCPUs (AMD EPYC)."]}}